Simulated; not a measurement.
{"molecule": "MoO2(OMe)", "what": "How methoxodioxomolybdenum ionises, takes up an electron and breaks into ions, in the gas", "formula": "CH3MoO3", "ligands": {"OMe": "methoxo"}, "about": "Each species is calculated as one molecule in vacuum, in its lowest form found. Molecules are chosen to fill series, and some have never been made.", "series": ["The ions of MO2(OMe), in the gas", "The ions of MoO2X, in the gas", "The ions of MoOₙ(OMe), in the gas", "The ions of MoO2(OMe)ₙ, in the gas", "Ions by the loss of O from MO2(OMe), in the gas", "Ions by the loss of O from MoO2X, in the gas", "Ions by the loss of O from MoO2(OMe)ₙ, in the gas", "Ions by the loss of OMe from MO2(OMe), in the gas", "Ions by the loss of X from MoO2X, in the gas", "Ions by the loss of OMe from MoOₙ(OMe), in the gas"], "method": {"program": "PySCF 2.15.1, with density fitting. Our own code converges most of its orbitals, by direct minimisation, moves the atoms, and does some of its sums in a faster order.", "structures": "Relaxed in ωB97X-D3(BJ) and def2-TZVP (def2-SVP on C and H past 12 atoms), with core potentials beyond Kr, and with diffuse s and p functions for an anion. Differences of its forces gave the harmonic vibrations. Hirshfeld's charges and spins rest on spherical, spin-restricted Hartree–Fock atoms in their ground configurations, with fractional fillings.", "search": "A neutral's shapes, conformers and spins were searched with the learned potential OrbMol-v2, and then with DFT. Each ion was relaxed in its likely spins, first in def2-SVP, from the neutral's structure, from forms that the potential proposed and, with up to 8 atoms, from stretched and bent ones. It's the lowest form that any start reached, even if its bonds changed. Other isomers weren't searched for, and may lie lower.", "energies": "Differences of single points on those structures, with all electrons and scalar relativity (X2C), in x2c-TZVPPall with diffuse s, p and d functions (on H, x2c-TZVPall with a diffuse s). Each electronic state is the lowest found in ωB97X-D3(BJ), and the other methods start from it. Open shells are unrestricted, and so is a singlet where that was found to lower it. The main method is ωB97M-V, whose VV10 term is added after convergence, and B2GP-PLYP is a double hybrid. Each species has the spin that is lowest in ωB97M-V, unless all three other functionals put another lower. PBE0, and r²SCAN more so, tend to spread a hole or an extra electron too widely, which makes such ions too stable. An anion counts only if it holds its electron, in ωB97M-V and at its own structure, since the energy of one that doesn't depends on the basis.", "CCSD(T)": "On BHandHLYP's determinant of the same state, in x2c-QZVPPall with diffuse s to f functions (on H, x2c-TZVPPall with diffuse s and p). The empty orbitals are cut to the natural ones with fillings over about 10⁻⁴, and MP2 adds the rest. The valence is correlated, with the outer core of groups 1 to 12 and the filled d shell of groups 13 and 14. It isn't extrapolated to a complete basis.", "shared_terms": "Every method's value includes the same spin–orbit shift, from two-component X2C with Boettger's screening, in a split-valence basis, with 30% exact and 70% non-collinear Slater exchange, whose spin part is scaled where a transition metal's spin would otherwise change. In tests that scaling itself lowered a state by up to 0.14 eV (2% of an ionisation energy), and which states had it isn't recorded. The shift can also miss much of a degenerate level's lowering, which matters most in small radicals of heavy metals. Adiabatic values and thresholds are for 0 K, with the same unscaled zero-point energies. Vertical ones have none. An affinity is positive where the anion lies below the neutral.", "neutrals_whose_search_was_refined_in_PBE0-D3(BJ)_in_dft": ["MoO2(OMe)", "MoO2", "OCH3"]}, "checks_against_measurements": ["On 24 measured vertical ionisation energies of transition metals' compounds (d⁰ and d¹⁰ halides and oxides, metallocenes and two carbonyls), ωB97M-V is off by a mean of 0.22 eV (2.3%), which passes the limit of 5% that was set beforehand, as do its trends. It had no case like this one, so this counts as unchecked.", "On 23 measured adiabatic ionisation energies of transition metals' compounds (small oxides, carbonyls, Cp compounds and three monofluorides), ωB97M-V is off by a mean of 0.22 eV (2.9%), which passes the limit of 5% that was set beforehand, as do its trends. It had no case like this one, so this counts as unchecked.", "On 36 measured adiabatic electron affinities of transition metals' compounds (mostly oxides and carbonyls, with only two halides), ωB97M-V is off by a mean of 0.20 eV (9.8%), which passes the limit of 12% that was set beforehand, as do its trends. It had no case like this one, so this counts as unchecked.", "On 14 measured vertical detachment energies (two thirds of them of metal halides' closed-shell anions), ωB97M-V is off by a mean of 0.13 eV (2.7%), but that is too few to judge. It gave no value for 1 more. Its mean signed error is -2.0%, and its largest is 0.22 eV. Its differences between related molecules are 17% off, and 5 of the 5 that are clearly not zero have the right sign. The other methods' mean errors are PBE0-D3(BJ) 11.1% on 14, r²SCAN-D4 15.0% on 14, B2GP-PLYP-D3(BJ) 5.4% on 14, CCSD(T) 1.2% on 14.", "On 16 measured thresholds of dissociative ionisation (of halomethanes, three hydrides and three carbonyls), ωB97M-V is off by a mean of 0.25 eV (2.1%), which passes the limit of 3% that was set beforehand, as do its trends. It had no case like this one, so this counts as unchecked.", "Vertical affinities and the other thresholds have no check of their own."], "check_of_the_search": "120 of these molecules, of up to 25 atoms, were drawn at random and calculated again from other starts, with twice the search. Of 63 main-group ones, 59 kept their ionisation energies and adiabatic affinity within 0.05 eV (about 0.5% of an ionisation energy), and in 1 a value changed by over 0.2 eV or only one search found the ion. Of 57 with a transition metal, 54 kept their ionisation energies and adiabatic affinity within 0.05 eV (about 0.5% of an ionisation energy), and in none a value changed by over 0.2 eV or only one search found the ion.", "check_in_a_second_code": "Psi4 1.11 repeated ωB97M-V's single points for 56 small molecules drawn at random, from its own first guess and with no search for the electronic state. Of 99 adiabatic ionisation energies and affinities, 88 agree within 0.02 eV (about 0.2% of an ionisation energy, or 1% of an affinity), and 9 differ by over 0.1 eV. In 8 of those Psi4's total energies are the higher, as they would be if it stopped in a higher state. The median difference is 0.3 meV. ", "doubts": ["Some of these results are doubtful; see the notes after them."], "ionisation": {"vertical_ionisation_energy": {"eV": {"ωB97M-V": 9.01, "PBE0-D3(BJ)": 8.95, "r²SCAN-D4": 8.76, "B2GP-PLYP-D3(BJ)": 8.54, "CCSD(T)": 8.78}, "agreement": "They agree on its sign, and span 0.47 eV (5% of ωB97M-V's).", "of_which_eV": {"spin–orbit": 0.0}}, "adiabatic_ionisation_energy": {"eV": {"ωB97M-V": 8.7, "PBE0-D3(BJ)": 8.6, "r²SCAN-D4": 8.47, "B2GP-PLYP-D3(BJ)": 8.3, "CCSD(T)": 8.53}, "agreement": "They agree on its sign, and span 0.40 eV (5% of ωB97M-V's).", "of_which_eV": {"zero-point": 0.02, "spin–orbit": 0.0}}, "the_ion's_relaxation_from_the_neutral's_structure_in_ωB97M-V_eV": -0.34, "the_orbital_that_is_emptied_in_ωB97M-V": {"percent_on": {"Mo 4d": 56, "O 2p": 20, "Mo 5s": 19, "beyond the free atoms' filled and partly filled shells": 6}, "rms_radius_Å": 1.4, "without_that_electron_it_is_a": "singlet"}}, "attachment": {"vertical_electron_affinity": {"eV": {"ωB97M-V": 1.67, "PBE0-D3(BJ)": 1.47, "r²SCAN-D4": 1.34, "B2GP-PLYP-D3(BJ)": 1.44, "CCSD(T)": 1.59}, "agreement": "They agree on its sign, and span 0.33 eV (20% of ωB97M-V's).", "of_which_eV": {"spin–orbit": 0.0}}, "adiabatic_electron_affinity": {"eV": {"ωB97M-V": 1.91, "PBE0-D3(BJ)": 1.68, "r²SCAN-D4": 1.58, "B2GP-PLYP-D3(BJ)": 1.7, "CCSD(T)": 1.87}, "agreement": "They agree on its sign, and span 0.33 eV (17% of ωB97M-V's).", "of_which_eV": {"zero-point": 0.03, "spin–orbit": 0.0}}, "anion's_vertical_detachment_energy": {"eV": {"ωB97M-V": 2.03, "PBE0-D3(BJ)": 1.8, "r²SCAN-D4": 1.65, "B2GP-PLYP-D3(BJ)": 1.79, "CCSD(T)": 1.91}, "agreement": "They agree on its sign, and span 0.38 eV (19% of ωB97M-V's).", "of_which_eV": {"spin–orbit": 0.0}}, "the_ion's_relaxation_from_the_neutral's_structure_in_ωB97M-V_eV": -0.21, "the_extra_electron's_orbital_in_the_relaxed_anion_in_ωB97M-V": {"percent_on": {"Mo 4d": 62, "Mo 5s": 26, "O 2p": 10}, "rms_radius_Å": 1.6, "without_that_electron_it_is_a": "doublet"}}, "breaking": {"a_threshold_is": "The least energy that an electron has to bring, for two parts at rest in their lowest forms. An ion can appear later than that, since no barrier or rate of breaking is calculated, and attachment happens only at the molecule's resonances, which aren't calculated either. A negative threshold means that the step gives out energy. To break a bond into neutrals or an ion pair, an electron usually has to excite the molecule first, which can take several eV more than the energy given. Only the breaks that are listed were calculated, and another, such as one within a ligand or the loss of H2 or HX, may need less.", "breaks": [{"parts": [{"species": "MoO(OMe)", "name": "methoxooxomolybdenum", "spins": {"MoO(OMe)": "quartet", "MoO(OMe)⁺": "triplet", "MoO(OMe)⁻": "triplet"}, "in_ωB97M-V_eV": {"adiabatic ionisation energy": 7.61, "adiabatic electron affinity": 1.05}}, {"species": "O", "name": "oxygen atom", "spins": {"O": "triplet", "O⁺": "quartet", "O⁻": "doublet"}, "in_ωB97M-V_eV": {"adiabatic ionisation energy": 13.79, "adiabatic electron affinity": 1.47}}], "thresholds": [{"bond dissociation energy at 0 K": "MoO2(OMe) → MoO(OMe) + O", "eV": {"ωB97M-V": 6.17, "PBE0-D3(BJ)": 6.11, "r²SCAN-D4": 6.54, "B2GP-PLYP-D3(BJ)": 6.54, "CCSD(T)": 6.4}, "agreement": "They agree on its sign, and span 0.43 eV (7% of ωB97M-V's).", "of_which_eV": {"zero-point": -0.1, "spin–orbit": 0.0}}, {"dissociative ionisation": "e⁻ + MoO2(OMe) → MoO(OMe)⁺ + O + 2 e⁻", "eV": {"ωB97M-V": 13.78, "PBE0-D3(BJ)": 13.83, "r²SCAN-D4": 14.29, "B2GP-PLYP-D3(BJ)": 14.11, "CCSD(T)": 14.12}, "agreement": "They agree on its sign, and span 0.51 eV (4% of ωB97M-V's).", "of_which_eV": {"zero-point": -0.09, "spin–orbit": 0.0}, "dissociation_energy_of_MoO2(OMe)⁺_into_these_in_ωB97M-V_eV": 5.08}, {"dissociative ionisation": "e⁻ + MoO2(OMe) → MoO(OMe) + O⁺ + 2 e⁻", "eV": {"ωB97M-V": 19.96, "PBE0-D3(BJ)": 19.94, "r²SCAN-D4": 20.23, "B2GP-PLYP-D3(BJ)": 20.19, "CCSD(T)": 19.91}, "agreement": "They agree on its sign, and span 0.32 eV (2% of ωB97M-V's).", "of_which_eV": {"zero-point": -0.1, "spin–orbit": 0.0}, "dissociation_energy_of_MoO2(OMe)⁺_into_these_in_ωB97M-V_eV": 11.26}, {"dissociative attachment": "e⁻ + MoO2(OMe) → MoO(OMe)⁻ + O", "eV": {"ωB97M-V": 5.12, "PBE0-D3(BJ)": 5.32, "r²SCAN-D4": 5.81, "B2GP-PLYP-D3(BJ)": 5.61, "CCSD(T)": 5.38}, "agreement": "They agree on its sign, and span 0.69 eV (13% of ωB97M-V's).", "of_which_eV": {"zero-point": -0.12, "spin–orbit": 0.0}, "dissociation_energy_of_MoO2(OMe)⁻_into_these_in_ωB97M-V_eV": 7.03}, {"dissociative attachment": "e⁻ + MoO2(OMe) → MoO(OMe) + O⁻", "eV": {"ωB97M-V": 4.7, "PBE0-D3(BJ)": 4.75, "r²SCAN-D4": 5.05, "B2GP-PLYP-D3(BJ)": 5.17, "CCSD(T)": 5.01}, "agreement": "They agree on its sign, and span 0.47 eV (10% of ωB97M-V's).", "of_which_eV": {"zero-point": -0.1, "spin–orbit": 0.0}, "dissociation_energy_of_MoO2(OMe)⁻_into_these_in_ωB97M-V_eV": 6.6}, {"ion pair": "e⁻ + MoO2(OMe) → MoO(OMe)⁺ + O⁻ + e⁻", "eV": {"ωB97M-V": 12.31, "PBE0-D3(BJ)": 12.46, "r²SCAN-D4": 12.8, "B2GP-PLYP-D3(BJ)": 12.73, "CCSD(T)": 12.73}, "agreement": "They agree on its sign, and span 0.49 eV (4% of ωB97M-V's).", "of_which_eV": {"zero-point": -0.09, "spin–orbit": 0.0}}]}, {"parts": [{"species": "MoO2", "name": "molybdenum dioxide", "spins": {"MoO2": "triplet", "MoO2⁺": "doublet", "MoO2⁻": "quartet"}, "in_ωB97M-V_eV": {"adiabatic ionisation energy": 8.63, "adiabatic electron affinity": 2.09}}, {"species": "OCH3", "name": "methoxy radical", "spins": {"OCH3": "doublet", "OCH3⁺": "singlet", "OCH3⁻": "singlet"}, "in_ωB97M-V_eV": {"adiabatic ionisation energy, to OCH3⁺ (rearranged)": 7.17, "adiabatic electron affinity": 1.46}, "notes": ["OCH3⁺ has 1 stretched or broken C–H bond (1.89 Å) and 1 new O–H contact at a bonding distance (0.98 Å).", "In the search's def2-SVP, the lowest form with the neutral's bonds is a triplet 3.5 eV higher, which may not be a minimum."]}], "thresholds": [{"bond dissociation energy at 0 K": "MoO2(OMe) → MoO2 + OCH3", "eV": {"ωB97M-V": 4.37, "PBE0-D3(BJ)": 4.28, "r²SCAN-D4": 4.35, "B2GP-PLYP-D3(BJ)": 4.54, "CCSD(T)": 4.55}, "agreement": "They agree on its sign, and span 0.27 eV (6% of ωB97M-V's).", "of_which_eV": {"zero-point": -0.16, "spin–orbit": 0.0}}, {"dissociative ionisation": "e⁻ + MoO2(OMe) → MoO2⁺ + OCH3 + 2 e⁻", "eV": {"ωB97M-V": 13.0, "PBE0-D3(BJ)": 12.97, "r²SCAN-D4": 12.99, "B2GP-PLYP-D3(BJ)": 13.15, "CCSD(T)": 13.01}, "agreement": "They agree on its sign, and span 0.18 eV (1% of ωB97M-V's).", "of_which_eV": {"zero-point": -0.15, "spin–orbit": 0.0}, "dissociation_energy_of_MoO2(OMe)⁺_into_these_in_ωB97M-V_eV": 4.3}, {"dissociative ionisation": "e⁻ + MoO2(OMe) → MoO2 + OCH3⁺ (rearranged) + 2 e⁻", "eV": {"ωB97M-V": 11.54, "PBE0-D3(BJ)": 11.65, "r²SCAN-D4": 11.79, "B2GP-PLYP-D3(BJ)": 11.71, "CCSD(T)": 11.69}, "agreement": "They agree on its sign, and span 0.25 eV (2% of ωB97M-V's).", "of_which_eV": {"zero-point": -0.05, "spin–orbit": 0.0}, "dissociation_energy_of_MoO2(OMe)⁺_into_these_in_ωB97M-V_eV": 2.85}, {"dissociative attachment": "e⁻ + MoO2(OMe) → MoO2⁻ + OCH3", "eV": {"ωB97M-V": 2.28, "PBE0-D3(BJ)": 2.23, "r²SCAN-D4": 2.38, "B2GP-PLYP-D3(BJ)": 2.67, "CCSD(T)": 2.48}, "agreement": "They agree on its sign, and span 0.44 eV (19% of ωB97M-V's).", "of_which_eV": {"zero-point": -0.18, "spin–orbit": 0.0}, "dissociation_energy_of_MoO2(OMe)⁻_into_these_in_ωB97M-V_eV": 4.19}, {"dissociative attachment": "e⁻ + MoO2(OMe) → MoO2 + OCH3⁻", "eV": {"ωB97M-V": 2.91, "PBE0-D3(BJ)": 2.91, "r²SCAN-D4": 2.96, "B2GP-PLYP-D3(BJ)": 3.04, "CCSD(T)": 3.01}, "agreement": "They agree on its sign, and span 0.13 eV (4% of ωB97M-V's).", "of_which_eV": {"zero-point": -0.19, "spin–orbit": 0.0}, "dissociation_energy_of_MoO2(OMe)⁻_into_these_in_ωB97M-V_eV": 4.81}, {"ion pair": "e⁻ + MoO2(OMe) → MoO2⁻ + OCH3⁺ (rearranged) + e⁻", "eV": {"ωB97M-V": 9.46, "PBE0-D3(BJ)": 9.59, "r²SCAN-D4": 9.82, "B2GP-PLYP-D3(BJ)": 9.84, "CCSD(T)": 9.63}, "agreement": "They agree on its sign, and span 0.38 eV (4% of ωB97M-V's).", "of_which_eV": {"zero-point": -0.07, "spin–orbit": 0.0}}]}], "notes": ["In ωB97M-V the lowest dissociative ionisation here is e⁻ + MoO2(OMe) → MoO2 + OCH3⁺ (rearranged) + 2 e⁻, at 11.54 eV. It's the lowest in the other methods too.", "Of the thresholds given, the lowest whose ion keeps its own bonds is e⁻ + MoO2(OMe) → MoO2⁺ + OCH3 + 2 e⁻, at 13.00 eV.", "In ωB97M-V the lowest dissociative attachment here is e⁻ + MoO2(OMe) → MoO2⁻ + OCH3, at 2.28 eV. It's the lowest in the other methods too."]}, "structures": [{"species": "MoO2(OMe)", "spin": "doublet", "⟨S²⟩_in_ωB97M-V": 0.75, "in_ωB97X-D3(BJ)": {"parts": [{"part": "Mo", "count": 1, "Hirshfeld_charge_e": 0.89, "Hirshfeld_spin": 0.94}, {"part": "O", "count": 2, "distances_Å": {"Mo–O": 1.681}, "Hirshfeld_charge_e": -0.38, "Hirshfeld_spin": 0.03}, {"part": "OMe", "count": 1, "distances_Å": {"Mo–O": 1.852}, "Hirshfeld_charge_e": -0.13, "Hirshfeld_spin": 0.01}], "angles_degrees": {"O–Mo–O": [113, 117, 119]}, "zero_point_energy_eV": 1.308, "harmonic_wavenumbers_cm⁻¹": "56 81 94 229 246 332 600 1025 1066 1170 1183 1193 1486 1500 1504 3053 3134 3141", "atoms_Å": "Mo 0.000 0.000 0.000; O -0.569 0.981 -1.240; O 1.671 0.064 0.167; C -2.099 0.328 2.281; O -1.007 -0.184 1.544; H -2.648 -0.511 2.715; H -2.769 0.905 1.638; H -1.725 0.964 3.086"}}, {"species": "MoO2(OMe)⁺", "spin": "singlet", "spins_relaxed": ["singlet", "triplet"], "starts_relaxed": {"by the learned potential": 26, "by DFT": 8}, "in_ωB97X-D3(BJ)": {"parts": [{"part": "Mo", "count": 1, "Hirshfeld_charge_e": 1.35}, {"part": "O", "count": 2, "distances_Å": {"Mo–O": 1.647}, "Hirshfeld_charge_e": -0.22}, {"part": "OMe", "count": 1, "distances_Å": {"Mo–O": 1.783}, "Hirshfeld_charge_e": 0.09}], "angles_degrees": {"O–Mo–O": [106, 110]}, "zero_point_energy_eV": 1.329, "harmonic_wavenumbers_cm⁻¹": "33 96 118 281 298 391 615 1083 1101 1152 1162 1166 1476 1480 1484 3092 3202 3203", "atoms_Å": "Mo 0.000 0.000 0.000; O -0.278 1.136 -1.159; O 1.306 0.539 0.847; C -2.456 0.425 1.926; O -1.412 -0.109 1.083; H -3.094 -0.414 2.199; H -3.009 1.168 1.353; H -1.986 0.859 2.807"}}, {"species": "MoO2(OMe)⁻", "spin": "singlet", "spins_relaxed": ["singlet", "triplet"], "electronic_energies_of_other_low_spins_over_this_one_eV": {"triplet": {"ωB97M-V": 0.26, "PBE0-D3(BJ)": 0.11, "r²SCAN-D4": 0.15, "B2GP-PLYP-D3(BJ)": 0.34}}, "starts_relaxed": {"by the learned potential": 44, "by DFT": 14}, "in_ωB97X-D3(BJ)": {"parts": [{"part": "Mo", "count": 1, "Hirshfeld_charge_e": 0.38}, {"part": "O", "count": 2, "distances_Å": {"Mo–O": 1.718}, "Hirshfeld_charge_e": -0.53}, {"part": "OMe", "count": 1, "distances_Å": {"Mo–O": 1.915}, "Hirshfeld_charge_e": -0.33}], "angles_degrees": {"O–Mo–O": [118, 121, 122]}, "zero_point_energy_eV": 1.274, "harmonic_wavenumbers_cm⁻¹": "64 78 104 178 231 300 552 936 994 1174 1186 1203 1480 1500 1505 2986 3036 3048", "atoms_Å": "Mo 0.000 0.000 0.000; O -0.478 0.759 -1.466; O 1.631 -0.515 0.130; C -2.579 0.019 1.641; O -1.230 -0.269 1.443; H -3.137 -0.904 1.857; H -3.040 0.496 0.766; H -2.701 0.696 2.499"}}], "notes_on_the_results": {"doubts": ["ωB97M-V is 0.42 eV from CCSD(T) for e⁻ + MoO2(OMe) → MoO(OMe)⁺ + O⁻ + e⁻, so the main value is unsure.", "CCSD(T) is unsure, since its triples move it by 0.78 eV for e⁻ + MoO2(OMe) → MoO(OMe) + O⁺ + 2 e⁻ (and over 0.6 eV for 2 more thresholds).", "In the reference determinant of B2GP-PLYP-D3(BJ), MoO2⁺ is a mixture of spins (⟨S²⟩ is 0.91, against 0.75 for a pure doublet), which makes B2GP-PLYP-D3(BJ) less sure."]}, "run_times": ["ωB97X-D3(BJ) relaxations of a neutral species, with its vibrations, and its single points in four functionals and with spin–orbit coupling, and its ions at that structure, its Hartree–Fock orbitals and its dipole in small fields, in PySCF, 5 runs (1 to 8 atoms): 36 to 1,262 s each on 4 vCPUs (AMD EPYC).", "CCSD(T) in a quadruple-zeta basis, in PySCF, 12 runs (7 to 8 atoms): 205 to 1,398 s each on 16 vCPUs (AMD EPYC, Intel Xeon).", "search over the ions' shapes, conformers and spins, with the learned potential OrbMol-v2, 4 runs (3 to 8 atoms): 17 to 45 s each on 4 vCPUs (AMD EPYC, Intel Xeon).", "ωB97X-D3(BJ) relaxations of a cation, with its vibrations, and its single points in four functionals and with spin–orbit coupling, in PySCF, 5 runs (1 to 8 atoms): 7 to 839 s each on 4 vCPUs (AMD EPYC, Intel Xeon).", "ωB97X-D3(BJ) relaxations of an anion, with its vibrations, and its single points in four functionals and with spin–orbit coupling, in PySCF, 5 runs (1 to 8 atoms): 10 to 1,656 s each on 4 vCPUs (AMD EPYC, Intel Xeon).", "search over shapes, conformers and spins, with the learned potential OrbMol-v2 (7 atoms): 23 s on 4 vCPUs (AMD EPYC).", "CCSD(T) in a quadruple-zeta basis, in PySCF, 6 runs (1 to 5 atoms): 5 to 30 s each on 4 vCPUs (AMD EPYC).", "CCSD(T) in a quadruple-zeta basis, in PySCF, 3 runs (3 atoms): 150 to 441 s each on 8 vCPUs (AMD EPYC, Intel Xeon)."]}